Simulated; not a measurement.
{"formula": "Fr2KCrCl6", "space_group": "Fm-3m", "property": "band gap", "method": {"name": "HSE06, without phonons or spin–orbit coupling, but for the values that name the coupling", "program": "dft", "known_error": "In our tests on 44 magnetic insulators of 3d metals, HSE06 missed the measured gap, mostly an edge of absorption, by 0.7 eV on average, and was usually too wide."}, "notes": ["Whether the gap is direct is judged in the zone of the magnetic cell, which is twice as large as the crystal's primitive cell and folds its bands.", "Excitations within a partly filled d shell can absorb light far below this gap.", "That is with the moments along c, and is only an estimate, since a magnet's band edges may be other states in the two methods.", "The remaining notes are on the crystal's structure and ground state.", "Nearly all the compounds of Fr from which the hull is built are copies of like elements' compounds, so a missing competing phase is likelier than usual.", "r²SCAN+U+rVV10 can choose the wrong magnetic order, or give one to a crystal that really has none."], "structure": {"cell": {"a": 10.63}, "sites": [["Fr", "8c", 0.25, 0.25, 0.25], ["K", "4a", 0, 0, 0], ["Cr", "4b", 0.5, 0.5, 0.5], ["Cl", "24e", 0.278, 0, 0]], "relaxed_in": "r²SCAN+U+rVV10 (U = 1 eV on Cr)", "starting_structure": "a guess, made by putting other elements into another crystal's structure, with its cell estimated from like compounds, by learned potentials and a fit to DFT's volumes"}, "values": {"band_gap_eV": 4.16, "gap_type": "indirect, but nearly direct", "least_direct_gap_eV": 4.19, "band_gap_with_spin_orbit_eV": 4.15, "sizes_of_the_largest_moments_within_atomic_spheres_μB": {"Cr": 2.76}}, "ground_state": {"method": "r²SCAN+U+rVV10", "program": "dft", "energy_above_hull_meV_per_atom": 0, "band_gap_eV": 3.05, "band_gap_with_spin_orbit_eV": 3.04, "magnetic_order": "antiferromagnetic"}, "notes_on_the_results": {"notes": ["The gap with spin–orbit coupling is HSE06's, less the 0.01 eV that the coupling takes from the gap in r²SCAN+U+rVV10 on this structure.", "The remaining notes are on the crystal's structure and ground state.", "The spins lie 7.5 Å or more apart and hardly couple, so they would be paramagnetic at all but the lowest temperatures."]}, "run_times": {"this_property": ["HSE06 single point with band energies (20 atoms, 8 k-points, bands at 1 k-point, spin-polarised): 18 s on 32 vCPUs (AMD EPYC)."]}}